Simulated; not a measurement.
{"formula": "HfZrO4", "space_group": "P-1", "property": "core-level binding energy in X-ray photoemission", "of": {"line": "O 1s"}, "method": {"name": "HSE06 without the valence electrons' spin–orbit coupling, with a core electron taken out of one atom in a supercell of 48 atoms, and the valence electrons relaxed (ΔSCF)", "program": "dft", "known_error": "In our tests without moments, this calculation in HSE06 missed 25 measured lines of B to Ti by 0.45 eV on average, mostly on the low side."}, "notes": ["The hole leaves the supercell charged. The DFT code adds 0.54 eV for its periodic images, with the electrons' permittivity of 4.5 to 4.8 that it gives in r²SCAN.", "Counted from the valence band's top, an energy tells as much of that top as of the atom's charge, and a spectrum that is counted from the Fermi level would lie higher.", "The sites of O are numbered as the structure lists them, and a value without a site is the mean over its atoms.", "The energies are the calculation's own, with no measured line to set their scale. In the supercell, the DFT code's search for a lower state of the electrons was off. Satellites, vibrations and surfaces are left out.", "The remaining notes are on the crystal's structure and ground state.", "The gap in r²SCAN is typically 20 to 30% too narrow, by our tests."], "values": {"binding_energy_from_the_valence_band_top_eV": 526.6, "binding_energy_from_the_valence_band_top_by_site_eV": {"O1": 526.88, "O2": 526.81, "O3": 526.37, "O4": 526.35}, "counted_from": "the valence band's top"}, "structure": {"cell": {"a": 5.134, "b": 5.204, "c": 5.313, "alpha": 89.89, "beta": 80.57, "gamma": 89.85}, "sites": [["Hf", "2i", 0.223, 0.4588, 0.2084], ["Zr", "2i", 0.2246, 0.0427, 0.7095], ["O", "2i", 0.0505, 0.7553, 0.9783], ["O", "2i", 0.052, 0.7404, 0.4781], ["O", "2i", 0.429, 0.1673, 0.3436], ["O", "2i", 0.4319, 0.3343, 0.8448]], "relaxed_in": "r²SCAN", "starting_structure": "an ordered model of a disordered alloy, made by putting other elements into a structure from the Materials Project or the Crystallography Open Database and relaxing it with the learned potential PET-OMat"}, "ground_state": {"method": "r²SCAN", "program": "dft", "energy_above_hull_meV_per_atom": 0, "magnetic_order": "none"}, "notes_on_the_results": {"notes": ["The same calculation in plain r²SCAN gives a mean of 527.98 eV. Part of that difference is the core's own, and alike in all of the element's crystals."]}, "run_times": {"this_property": ["HSE06 single point (12 atoms, 32 k-points): 22 s on 16 vCPUs (Intel Xeon).", "r²SCAN DFPT permittivity and Born charges with their ground state (12 atoms, 72 k-points, further k-points of its own for the field's response): 8 s on 16 vCPUs (AMD EPYC).", "pydefect, image-charge correction: 2 s on 4 vCPUs (AMD EPYC).", "HSE06 ΔSCF core-level binding energy from a ground state and a spin-polarised core-hole run, 4 runs (48 atoms, 8 k-points): 18 to 23 min each on 16 vCPUs (AMD EPYC), summing to 85 min.", "r²SCAN single point (12 atoms, 32 k-points): 6 s on 4 vCPUs (AMD EPYC).", "r²SCAN ΔSCF core-level binding energy from a ground state and a spin-polarised core-hole run, 4 runs (48 atoms, 8 k-points): 42 to 48 s each on 16 vCPUs (AMD EPYC), summing to 3.0 min.", "Together these used 24 vCPU-hours."]}}